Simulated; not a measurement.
{"formula": "SrMgCu2Ga2", "space_group": "P-3m1", "property": "plasma frequency and Fermi velocity", "method": {"name": "r²SCAN", "program": "The DFT code and BoltzTraP2 26.3.1", "known_error": "In our tests on 28 metals, its plasma frequencies missed the measured ones by 13% in the median and were mostly too high, most of all in the magnets Fe and FeSn, at 1.7 and 2.6 times the measured."}, "notes": ["BoltzTraP2 interpolated the bands from 211 irreducible k-points. The sums over the Fermi surface are at 300 K, without spin–orbit coupling. The plasma frequency is Drude's, unscreened. All electrons are taken to have one mean free path λ, which isn't calculated. Correlations that make electrons heavier are left out."], "structure": {"cell": {"a": 4.288, "c": 7.347}, "sites": [["Sr", "1a", 0, 0, 0], ["Mg", "1b", 0, 0, 0.5], ["Cu", "2d", "1/3", "2/3", 0.3353], ["Ga", "2d", "1/3", "2/3", 0.6935]], "relaxed_in": "r²SCAN", "starting_structure": "a calculated one from the Alexandria database"}, "values": {"plasma_frequency_eV": 5.38, "rms_fermi_velocity_1e5_m_per_s": 7.9, "resistivity_times_mean_free_path_1e-16_ohm_m2": 14.3, "lowest_plasma_frequency_eV": 1.73, "highest_plasma_frequency_eV": 6.47, "resistivity_times_mean_free_path_along_best_axis_1e-16_ohm_m2": 10.1, "resistivity_times_mean_free_path_along_worst_axis_1e-16_ohm_m2": 83.7}, "ground_state": {"method": "r²SCAN", "program": "dft", "energy_above_hull_meV_per_atom": 32, "magnetic_order": "none"}, "notes_on_the_results": {"notes": ["The plasma frequency is 6.47 eV in the ab plane and 1.73 along c, with a root mean square of 5.38. On their own k-mesh, these sums have 0.35 states per eV and atom at the Fermi level.", "The resistivity times λ is 10.1 × 10⁻¹⁶ Ω m² in the ab plane and 83.7 along c, with a harmonic mean of 14.3."]}, "run_times": {"this_property": ["r²SCAN single point with band energies, 2 runs (6 atoms, 450 k-points): 16 s (bands at 94 k-points) and 25 s (bands at 211 k-points) on 4 vCPUs (AMD EPYC).", "r²SCAN single point with band energies (6 atoms, 450 k-points, bands at 320 k-points): 10 s on 16 vCPUs (AMD EPYC).", "BoltzTraP2, band interpolation and Boltzmann transport, 2 runs (6 atoms, 5 bands): 10 s (94 irreducible k-points) and 11 s (211 irreducible k-points) on 4 vCPUs (AMD EPYC).", "Together these used 6.8 vCPU-minutes."]}}